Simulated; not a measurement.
{"formula": "PbCu(SO4)(OH)2", "space_group": "P2_1/m", "property": "Bader charges", "method": {"name": "r²SCAN+U+rVV10 (U = 3 eV on Cu), with Bader's analysis of the density", "program": "our DFT code", "known_error": "In our tests on over 100 crystals, our DFT code's and VASP's mean charges of an element differed by 0.01 e in the median, and by about 0.3 e at most, in perchlorates, where our DFT code's match a calculation with all the electrons."}, "notes": ["Sites are numbered by element in the order of the structure's list, and are given only where an element's atoms differ by 0.05 e or more.", "A Bader charge is not an oxidation state: in a salt it's usually smaller, and in an alloy it also counts how the atoms share the space.", "Our own script averages the atoms' charges, and gives any maximum of the density on a bond between two like atoms of a non-metal or metalloid to those atoms.", "The values leave out spin–orbit coupling.", "The remaining notes are on the crystal's structure and ground state.", "In our tests on ten oxides and oxychlorides of divalent Cu, the gap in r²SCAN with a U missed measured ones by 0.4 eV on average, and was from 1.0 too narrow to 0.4 too wide.", "r²SCAN+U+rVV10 can choose the wrong magnetic order, or give one to a crystal that really has none.", "Where Cu is beyond divalent, the gap and the moments can be false: r²SCAN with a U gave both to LaCuO₃, whose films are paramagnetic metals (Wang et al., arXiv:2504.07369, 2025)."], "caution": "The crystal's structure or ground state is in some doubt; see the notes after the results.", "structure": {"cell": {"a": 4.636, "b": 5.602, "c": 9.773, "beta": 105.42}, "sites": [["Pb", "2e", 0.0116, 0.25, 0.3429], ["Cu", "2a", 0, 0, 0], ["H", "2e", 0.2462, 0.25, 0.8632], ["H", "2e", 0.6024, 0.25, 0.0546], ["S", "2e", 0.544, 0.25, 0.6686], ["O", "2e", 0.2218, 0.25, 0.6669], ["O", "2e", 0.2549, 0.25, 0.9639], ["O", "2e", 0.576, 0.25, 0.523], ["O", "2e", 0.8251, 0.25, 0.0947], ["O", "4f", 0.3151, 0.5329, 0.2526]], "relaxed_in": "r²SCAN+U+rVV10 (U = 3 eV on Cu)", "starting_structure": "a measured one from the Crystallography Open Database"}, "values": {"mean_charges_e": {"Pb": 1.54, "Cu": 1.25, "H": 0.63, "S": 4.05, "O": -1.35}, "charges_of_unlike_sites_e": {"O1": -1.43, "O2": -1.2, "O3": -1.42, "O4": -1.23, "O5": -1.4}, "mean_basin_volumes_Å3": {"Pb": 22.2, "Cu": 9.7, "H": 1.6, "S": 3.4, "O": 14.0}}, "ground_state": {"method": "r²SCAN+U+rVV10", "program": "our DFT code", "energy_above_hull_meV_per_atom": 0, "magnetic_order": "ferromagnetic", "kind_of_order_is_decided_in_this_method": false}, "notes_on_the_results": {"notes": ["The remaining notes are on the crystal's structure and ground state.", "The magnetic order is undecided, since the lowest states are too close to rank with confidence.", "The gap depends on the order: in r²SCAN+U+rVV10 and on the same k-points, another state, with opposed spins and no net moment, has a gap that is 0.18 eV wider."]}, "run_times": {"this_property": ["Our DFT code, r²SCAN+U+rVV10 single point with Bader charges (22 atoms, 168 k-points, spin-polarised): 57 s on 16 vCPUs (AMD EPYC)."]}}